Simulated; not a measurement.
{"formula": "Cs3PuNb2O8", "space_group": "P-3m1", "property": "magnetic ordering temperature, exchange couplings and magnons", "method": {"name": "r²SCAN+U (U = 1 eV on Pu) fit to collinear orders' energies, with a classical Monte Carlo", "program": "The DFT code and UppASD 6.0.2", "known_error": "Our tests had too few crystals with such spins to give its error."}, "notes": ["These values belong to the calculated collinear order, which may well not be the real one, and another order would have others.", "The couplings are from the energies of collinear orders, with the relaxed crystal held. 6 runs were made, in cells of up to 28 atoms. The k-meshes have 18 to 36 points. The order's distortion, which is averaged out of the structure, is left out of these runs too. It lowers the calculated order, so the model can understate that order's stability and its ordering temperature.", "The Curie–Weiss temperature is much rougher than an ordering temperature, and can have the wrong sign where couplings compete.", "With the same couplings, quantum spins S would have mean-field and Curie–Weiss temperatures (S + 1)/S times as large as these classical ones.", "With a U the couplings and magnons may still be too strong. Classical spins order too low, which can hide that in the temperature.", "The remaining notes are on the crystal's structure and ground state.", "With spin–orbit coupling a gap in r²SCAN+U is usually too narrow, so it needn't be nearer the real one than the gap without.", "r²SCAN+U can choose the wrong magnetic order, or give one to a crystal that really has none."], "caution": "Some of these results are doubtful; see the notes after them.", "values": {"neel_temperature_K": null}, "structure": {"cell": {"a": 6.403, "c": 8.368}, "sites": [["Cs", "1a", 0, 0, 0], ["Cs", "2d", "1/3", "2/3", 0.2929], ["Pu", "1b", 0, 0, 0.5], ["Nb", "2d", "1/3", "2/3", 0.7395], ["O", "2d", "1/3", "2/3", 0.9535], ["O", "6i", 0.1737, 0.8263, 0.6654]], "relaxed_in": "r²SCAN+U (U = 1 eV on Pu)", "starting_structure": "a calculated one from the Alexandria database"}, "ground_state": {"method": "r²SCAN+U", "program": "dft", "energy_above_hull_meV_per_atom": 0, "magnetic_order": "antiferromagnetic", "kind_of_order_is_decided_in_this_method": false}, "notes_on_the_results": {"notes": ["Because of the f moments of Pu, none of the figures below is given as a value.", "They are fitted to E = −Σ J e·e over pairs of unit vectors, so a positive J favours parallel spins. There are 2 couplings, out to 8.4 Å, which take in those of longer bonds. The fit misses the energies by 0.00 meV per spin, where those energies span 0.46 meV per spin. The spins are Pu 5.0 μB, by the orders' net moments. Spin–orbit coupling is left out, and the functional describes the f moments of Pu badly, so what follows may be far from the truth.", "The chief couplings in meV, each with the first atom's number of such neighbours and how their spins lie: Pu–Pu −0.12 (6 at 6.40 Å, 67% opposed), 0.00 (2 at 8.37 Å, parallel).", "All of one atom's couplings add up to: Pu +0.23 meV. In such a sum each counts as positive where it favours this order. In the model, parallel spins lie 0.46 meV per spin above this order, with the structure held.", "Cooled in UppASD, the model ends in a spiral or canted state, 0.06 meV per spin below this order. That gain is 33.6% of the cooled state's energy. In that state the Pu–Pu pairs at 6.40 Å that are parallel in this order have a mean cosine of −0.50, and the Pu–Pu pairs at 6.40 Å that are opposed in this order have a mean cosine of −0.50.", "In a classical Monte Carlo (UppASD) the cooled state orders at 0.44 K, against 1.3 K in mean field. That state isn't the collinear order that was calculated. In one direction its order has next to no stiffness, since its layers or chains are hardly coupled or since couplings cancel, and a lone layer or chain of such spins never quite orders. So the Monte Carlo's figure is only an estimate: the temperature at which the order spreads across the finite sample that was simulated, or across one of its layers. Whether and where the real crystal orders would depend on its anisotropy and on quantum fluctuations, which are left out. The Curie–Weiss temperature is −2.7 K for these classical spins.", "The remaining notes are on the crystal's structure and ground state.", "The ground state's moments on plutonium are the spins alone, without the orbital moments that spin–orbit coupling brings. The real moments on plutonium, and their order, may be quite different, or they may vanish.", "The magnetic order is undecided, since the lowest states are too close to rank with confidence.", "The gap depends on the order: in r²SCAN+U and on the same k-points, another state, with a net moment of 5.0 μB per formula unit, has a gap that is 0.14 eV narrower.", "An order of the f orbitals strains the crystal by up to 0.4% and shifts atoms by up to 0.04 Å, which is averaged out in the structure that is given."]}, "run_times": {"this_property": ["r²SCAN+U single point, 6 runs (28 atoms, spin-polarised): from 19 s (18 k-points) to 1.8 min (36 k-points) on 16 vCPUs, summing to 4.6 min.", "UppASD, classical Heisenberg Monte Carlo temperature scan with the model's ground state (2 spins and 8 couplings per cell, supercells of some thousands of spins): 37 s on 16 vCPUs (Intel Xeon).", "Together these used 83 vCPU-minutes."]}}